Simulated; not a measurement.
{"formula": "SrCaAl2Si2N6", "space_group": "P1", "property": "infrared spectrum", "method": {"name": "r²SCAN, from the harmonic vibrations at Γ and the Born charges", "program": "dft", "known_error": "In our tests of r²SCAN on 200 measured infrared and Raman lines of 41 crystals, half of the frequencies were within 1.6% and nine in ten within 7%, soft ones worst, but no intensity was compared with a measurement."}, "notes": ["By symmetry, the optical modes are 33A, seen in both Raman and infrared spectra.", "Only a few kinds of bond are examined in naming a mode's motion, so it may also stretch others.", "The lines are at their harmonic, transverse frequencies. Stability away from Γ wasn't calculated. Intensities are areas, averaged over directions and for a mole of the formula as it's written. A relative one has the largest as 100. Only the main shares of the kinetic energy are given.", "The remaining notes are on the crystal's structure and ground state.", "The gap in r²SCAN is typically 20 to 30% too narrow, by our tests."], "caution": "Some of these results are doubtful; see the notes after them.", "structure": {"cell": {"a": 5.109, "b": 5.681, "c": 5.717, "alpha": 119.87, "beta": 90.1, "gamma": 90.16}, "sites": [["Sr", "1a", 0, 0, 0], ["Ca", "1a", 0.4976, 0.6258, 0.6131], ["Al", "1a", 0.0228, 0.3047, 0.6474], ["Al", "1a", 0.525, 0.3474, 0.9887], ["Si", "1a", 0.0177, 0.6563, 0.2974], ["Si", "1a", 0.5205, 0.994, 0.3427], ["N", "1a", 0.3559, 0.683, 0.2365], ["N", "1a", 0.3806, 0.23, 0.6487], ["N", "1a", 0.4995, 0.084, 0.0949], ["N", "1a", 0.8534, 0.9676, 0.419], ["N", "1a", 0.8781, 0.4379, 0.9872], ["N", "1a", 0.991, 0.5526, 0.5306]], "relaxed_in": "r²SCAN", "starting_structure": "a calculated one from the Materials Project"}, "values": {"infrared_active_lines": 33, "strongest_line_cm-1": 724, "its_intensity_km_per_mol": 1580, "total_intensity_km_per_mol": 13698, "highest_polar_longitudinal_frequency_cm-1": 1043, "lines": [{"frequency_cm-1": 143, "symmetry": "A", "relative_intensity": 2, "raman_active": true, "kinetic_energy": "Sr 55%, Ca 28%"}, {"frequency_cm-1": 145, "symmetry": "A", "relative_intensity": 11, "raman_active": true, "kinetic_energy": "Ca 71%, N 17%"}, {"frequency_cm-1": 159, "symmetry": "A", "relative_intensity": 11, "raman_active": true, "kinetic_energy": "Sr 61%, N 18%"}, {"frequency_cm-1": 186, "symmetry": "A", "relative_intensity": 6, "raman_active": true, "kinetic_energy": "Sr 68%"}, {"frequency_cm-1": 202, "symmetry": "A", "relative_intensity": 14, "raman_active": true, "kinetic_energy": "Ca 82%"}, {"frequency_cm-1": 246, "symmetry": "A", "relative_intensity": 6, "raman_active": true, "kinetic_energy": "N 49%, Al 21%, Si 16%"}, {"frequency_cm-1": 247, "symmetry": "A", "relative_intensity": 27, "raman_active": true, "kinetic_energy": "Ca 42%, N 27%"}, {"frequency_cm-1": 288, "symmetry": "A", "relative_intensity": 2, "raman_active": true, "kinetic_energy": "N 82%"}, {"frequency_cm-1": 298, "symmetry": "A", "relative_intensity": 1, "raman_active": true, "kinetic_energy": "N 89%"}, {"frequency_cm-1": 326, "symmetry": "A", "relative_intensity": 3, "raman_active": true, "kinetic_energy": "N 37%, Al 31%, Si 20%"}, {"frequency_cm-1": 373, "symmetry": "A", "relative_intensity": 12, "raman_active": true, "kinetic_energy": "N 68%, Al 25%"}, {"frequency_cm-1": 392, "symmetry": "A", "relative_intensity": 7, "raman_active": true, "kinetic_energy": "Al 43%, N 35%, Si 22%"}, {"frequency_cm-1": 401, "symmetry": "A", "relative_intensity": 10, "raman_active": true, "kinetic_energy": "N 47%, Al 27%, Si 25%"}, {"frequency_cm-1": 410, "symmetry": "A", "relative_intensity": 2, "raman_active": true, "kinetic_energy": "N 49%, Al 34%, Si 17%"}, {"frequency_cm-1": 427, "symmetry": "A", "relative_intensity": 25, "raman_active": true, "kinetic_energy": "N 55%, Al 28%, Si 16%"}, {"frequency_cm-1": 434, "symmetry": "A", "relative_intensity": 19, "raman_active": true, "kinetic_energy": "N 64%, Al 26%"}, {"frequency_cm-1": 487, "symmetry": "A", "relative_intensity": 42, "raman_active": true, "kinetic_energy": "N 66%, Al 26%"}, {"frequency_cm-1": 493, "symmetry": "A", "relative_intensity": 51, "raman_active": true, "kinetic_energy": "N 67%, Al 25%"}, {"frequency_cm-1": 525, "symmetry": "A", "relative_intensity": 12, "raman_active": true, "kinetic_energy": "Al 57%, Si 27%, N 16%"}, {"frequency_cm-1": 545, "symmetry": "A", "relative_intensity": 7, "raman_active": true, "kinetic_energy": "Si 48%, N 27%, Al 25%"}, {"frequency_cm-1": 579, "symmetry": "A", "relative_intensity": 4, "raman_active": true, "kinetic_energy": "Si 44%, N 34%, Al 22%"}, {"frequency_cm-1": 603, "symmetry": "A", "relative_intensity": 2, "raman_active": true, "kinetic_energy": "Si 45%, Al 38%, N 17%"}, {"frequency_cm-1": 620, "symmetry": "A", "relative_intensity": 5, "raman_active": true, "kinetic_energy": "Si 53%, Al 28%, N 18%"}, {"frequency_cm-1": 683, "symmetry": "A", "relative_intensity": 60, "raman_active": true, "kinetic_energy": "N 78%, Si 16%", "motion": "stretches Si–N"}, {"frequency_cm-1": 717, "symmetry": "A", "relative_intensity": 66, "raman_active": true, "kinetic_energy": "N 77%"}, {"frequency_cm-1": 724, "symmetry": "A", "relative_intensity": 100, "raman_active": true, "kinetic_energy": "N 75%, Al 19%"}, {"frequency_cm-1": 771, "symmetry": "A", "relative_intensity": 99, "raman_active": true, "kinetic_energy": "N 74%, Si 23%", "motion": "stretches Si–N"}, {"frequency_cm-1": 831, "symmetry": "A", "relative_intensity": 59, "raman_active": true, "kinetic_energy": "N 84%", "motion": "stretches Si–N"}, {"frequency_cm-1": 839, "symmetry": "A", "relative_intensity": 36, "raman_active": true, "kinetic_energy": "N 85%", "motion": "stretches Si–N"}, {"frequency_cm-1": 856, "symmetry": "A", "relative_intensity": 51, "raman_active": true, "kinetic_energy": "N 78%, Si 21%", "motion": "stretches Si–N"}, {"frequency_cm-1": 896, "symmetry": "A", "relative_intensity": 29, "raman_active": true, "kinetic_energy": "N 86%", "motion": "stretches Si–N"}, {"frequency_cm-1": 898, "symmetry": "A", "relative_intensity": 49, "raman_active": true, "kinetic_energy": "N 87%", "motion": "stretches Si–N"}, {"frequency_cm-1": 964, "symmetry": "A", "relative_intensity": 38, "raman_active": true, "kinetic_energy": "N 88%", "motion": "stretches Si–N"}]}, "ground_state": {"method": "r²SCAN", "program": "dft", "energy_above_hull_meV_per_atom": 12, "magnetic_order": "none"}, "notes_on_the_results": {"notes": ["The second strongest line, at 771 cm⁻¹, is 99% as strong as the strongest, so a small error could make them change places.", "The Born charges, as means over directions and each element's atoms, are 2.46 for Sr, 2.45 for Ca, 2.62 for Al, 3.08 for Si and −2.72 for N. A line's dipole needn't follow from the mean Born charges, since their principal values run from −3.57 to −2.04 for N."]}, "run_times": {"this_property": ["r²SCAN DFPT Γ-point phonons, permittivity and Born charges with their ground state (12 atoms, 64 k-points, further k-points of its own for the field's response): 43 s on 16 vCPUs (AMD EPYC)."]}}